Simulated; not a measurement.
{"formula": "LaPd2P2", "space_group": "P4/nmm", "property": "electric field gradients and quadrupole couplings", "method": {"name": "r²SCAN", "program": "dft", "known_error": "In our tests on 74 crystals, 83 quadrupole couplings of various elements lay typically 10% from the measured ones, and within 25% four times in five, though small ones can be far off."}, "notes": ["The gradients are for atoms at rest. Vzz is the tensor's principal value of largest size. A coupling is the size of eQVzz/h, for the isotope's tabulated quadrupole moment Q (Stone, IAEA, INDC(NDS)-0833, 2021). A site's number counts its element's sites in the structure's order."], "caution": "Some of these results are doubtful; see the notes after them.", "values": {"sites": {"La": {"Vzz_1e21_V_per_m2": -2.22, "asymmetry": 0.0, "Vzz_axis": "along c (towards a neighbouring Pd)", "isotope": "139La", "quadrupole_coupling_size_MHz": 11.0, "highest_NQR_line_MHz": 2.37}, "Pd1": {"Vzz_1e21_V_per_m2": null}, "Pd2": {"Vzz_1e21_V_per_m2": null}, "P1": {"Vzz_1e21_V_per_m2": -4.65, "asymmetry": 0.0}, "P2": {"Vzz_1e21_V_per_m2": 1.18, "asymmetry": 0.0}}}, "structure": {"origin_choice": 2, "cell": {"a": 4.343, "c": 9.556}, "sites": [["La", "2c", 0.25, 0.25, 0.2541], ["Pd", "2a", 0.75, 0.25, 0], ["Pd", "2c", 0.25, 0.25, 0.6126], ["P", "2b", 0.75, 0.25, 0.5], ["P", "2c", 0.25, 0.25, 0.8674]], "relaxed_in": "r²SCAN", "starting_structure": "a calculated one from the Alexandria database"}, "ground_state": {"method": "r²SCAN", "program": "dft", "energy_above_hull_meV_per_atom": 33, "magnetic_order": "none"}, "notes_on_the_results": {"notes": ["In 10²¹ V/m², Vzz comes out as +1.26 (asymmetry 0.00) at Pd1 and −1.44 (asymmetry 0.00) at Pd2. That isn't given as a value, since it's what is left of large parts that cancel, on which our codes have disagreed.", "At P1 and P2, a coarser mesh of k-points may change the gradient by up to a quarter, or by 0.04 × 10²¹ V/m² where it is small.", "The remaining notes are on the crystal's structure and ground state.", "Another structure of this formula, one from the Materials Project in space group I4/mmm, lies 16 meV per atom below the crystal."]}, "run_times": {"this_property": ["r²SCAN single point with electric field gradients (10 atoms, 2,250 k-points): 17 s on 16 vCPUs (AMD EPYC).", "r²SCAN single point with electric field gradients (10 atoms, 1,024 k-points): 30 s on 4 vCPUs (AMD EPYC).", "Together these used 6.5 vCPU-minutes."]}}